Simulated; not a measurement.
{"formula": "SrNi2Ir3", "space_group": "P6/mmm", "property": "relaxed structure and formation energy", "method": {"name": "r²SCAN", "program": "our DFT code", "known_error": "On alloys and other crystals with few anions or none in our tests, it missed measured formation enthalpies by 0.05 eV per atom and volumes by 1.5% on average. Its competing phases and elements may have used one too. Put on one zero, their energies agreed within 0.13 meV per atom in nine of ten, but about one magnetic run in fifty ended in another state."}, "notes": ["A learned potential took the relaxation's first steps, and DFT finished it. No distortion of lower symmetry was looked for, except any that an order of spins or orbitals brings, so the crystal may be unstable against one.", "The values with spin–orbit coupling rest on a further run, with no atom moved. All the others leave it out. In our tests on six compounds, our DFT code and VASP differed by 0.01 eV per atom on average in the coupling's effect on the formation energy.", "The hull is built from a list of measured and predicted phases of these elements, in the same method. Most of those were relaxed by a learned potential and then loosely by DFT, which in a few left the potential's cell as it was.", "In our tests the cohesive energies of 22 transition metals missed by 0.4 eV per atom on average, and a compound carries its elements' errors in proportion.", "The states at the Fermi level are averaged over about 0.1 eV.", "The formation energy is relative to fcc Sr (ferromagnetic in r²SCAN, unlike the real metal; the moments lower that metal by about 8 meV per Sr atom), ferromagnetic fcc Ni and fcc Ir.", "Our list of phases has no other structure of this formula, so none was compared."], "values": {"formation_energy_eV_per_atom": -0.163, "energy_above_hull_meV_per_atom": 33, "cohesive_energy_eV_per_atom": 5.58, "band_gap_eV": 0.0, "states_at_fermi_level_per_eV_per_atom": 0.94, "unenhanced_sommerfeld_coefficient_mJ_per_K2_per_mol_of_atoms": 2.22, "density_g_per_cm3": 13.36, "volume_Å3_per_atom": 16.2, "magnetic_order": "none", "formation_energy_with_spin_orbit_eV_per_atom": -0.179, "band_gap_with_spin_orbit_eV": 0.0, "states_at_fermi_level_with_spin_orbit_per_eV_per_atom": 1.01, "dimensions_of_bonding": 3, "is_polar": false, "nearest_neighbours_Å": {"Ni–Ir": 2.53, "Sr–Ni": 3.05}, "neighbours": {"Sr": "6 Ni at 3.05 Å and 12 Ir at 3.32 Å", "Ni": "6 Ir at 2.53 Å, 3 Sr at 3.05 Å and 3 Ni at 3.05 Å", "Ir": "4 Ni at 2.53 Å, 4 Ir at 2.64 Å and 4 Sr at 3.32 Å [icosahedron]"}, "lowest_mixture_of_other_formulas": [{"formula": "SrIr2", "space_group": "P4_132", "share_of_atoms": 0.5, "formation_energy_eV_per_atom": -0.379, "structure_is_from": "our own calculations"}, {"formula": "NiIr", "space_group": "I4_1/amd", "share_of_atoms": 0.333, "formation_energy_eV_per_atom": -0.021, "structure_is_from": "Alexandria"}, {"formula": "Ni", "share_of_atoms": 0.167}], "energy_above_that_mixture_meV_per_atom": 33}, "structure": {"cell": {"a": 5.278, "c": 4.028}, "sites": [["Sr", "1a", 0, 0, 0], ["Ni", "2c", "1/3", "2/3", 0], ["Ir", "3g", 0.5, 0, 0.5]], "relaxed_in": "r²SCAN", "before_relaxation": {"source": "a calculated one from the Open Quantum Materials Database", "space_group": "P6/mmm", "cell": {"a": 5.298, "c": 4.08}, "sites": [["Sr", "1a", 0, 0, 0], ["Ni", "2c", "1/3", "2/3", 0], ["Ir", "3g", 0.5, 0, 0.5]]}}, "notes_on_the_results": {"notes": ["The relaxed crystal is itself among the listed phases, one from OQMD.", "No lower state came from starting with parallel or opposed spins."]}, "run_times": {"relaxation_and_ground_state": ["The learned potential PET-OMat, first guess at the structure, which DFT may not use (6 atoms): 17 s on 4 vCPUs (Intel Xeon).", "Our DFT code, r²SCAN single point, 14 runs: from 9 s (6 atoms, 640 k-points, light settings) to 42 s (6 atoms, 640 k-points, spin-polarised, light settings) on 4 vCPUs (AMD EPYC), summing to 4.3 min.", "Our DFT code, r²SCAN single point, 3 runs (12 atoms, spin-polarised, light settings): from 9 s (320 k-points) to 16 s (384 k-points) on 16 vCPUs (AMD EPYC), summing to 40 s.", "Our DFT code, r²SCAN relaxation (6 atoms, 441 k-points, 5 steps): 12 s on 4 vCPUs (AMD EPYC).", "Our DFT code, r²SCAN relaxation (6 atoms, 1,200 k-points, 4 steps): 8 s on 16 vCPUs (AMD EPYC).", "Our DFT code, r²SCAN single point with band energies (6 atoms, 640 k-points, bands at 209 k-points): 20 s on 4 vCPUs (AMD EPYC).", "Our DFT code, r²SCAN single point with density of states (6 atoms, 252 k-points, 2,016-point k-mesh for the density of states): 12 s on 4 vCPUs (AMD EPYC).", "Our DFT code, r²SCAN+SOC single point with density of states (6 atoms, 252 k-points, 2,016-point k-mesh for the density of states): 14 s on 16 vCPUs (AMD EPYC).", "Together these used 38 vCPU-minutes."]}}